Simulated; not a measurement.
{"series": "Ions by the loss of O from MoO2(Me-amd)ₙ, in the gas", "what_changes": "the number of Me-amd ligands, n", "about": "These values are gathered from the members' own records, and the series may have further members that aren't given here. A pair of members is compared in the methods that have both. The methods disagree on it if two put it in opposite orders, each by more than any stated margin, and it's otherwise too close to tell if one is within that margin. Signs are counted likewise. A percentage is null where the mean size is within the margin. Agreement between methods doesn't show that they're right.", "quantities": [{"quantity": "the threshold at 0 K of dissociative attachment, with the electron on what is lost, in eV", "methods_and_checks": ["A threshold is the least energy that an electron has to bring for the parts at rest, with no barrier or resonance calculated, and a negative one means that the step gives out energy. Single points in PySCF, in a triple-zeta basis with diffuse functions (quadruple zeta for CCSD(T)), on ωB97X-D3(BJ) structures, with a shared spin–orbit shift and, unless the value is vertical, zero-point energy. A member may never have been made. Each ion has the lowest form that any start reached. Other isomers weren't searched for, and may lie lower. Thresholds of attachment aren't checked against measurements."], "members": [{"member": "e⁻ + MoO2 → MoO + O⁻", "note": "CCSD(T) is unsure, since its triples move it by 0.61 eV for this value.", "ωB97M-V": 4.78, "PBE0-D3(BJ)": 4.79, "r²SCAN-D4": 5.06, "B2GP-PLYP-D3(BJ)": 5.27, "CCSD(T)": 5.08}, {"member": "e⁻ + MoO2(Me-amd) → MoO(Me-amd) + O⁻", "ωB97M-V": 5.27, "PBE0-D3(BJ)": 5.33, "r²SCAN-D4": 5.57, "B2GP-PLYP-D3(BJ)": 5.73}, {"member": "e⁻ + MoO2(Me-amd)2 → MoO(Me-amd)2 + O⁻", "ωB97M-V": 3.33, "PBE0-D3(BJ)": 3.56, "r²SCAN-D4": 4.04, "B2GP-PLYP-D3(BJ)": 4.03}], "agreement": {"margin": 0.05, "all methods": {"on_each_member's_sign": {"agree": 3, "disagree": 0}, "on_each_pair's_order": {"agree": 3, "disagree": 0}}, "PBE0-D3(BJ) against ωB97M-V": {"on_each_member's_sign": {"agree": 3, "disagree": 0}, "on_each_pair's_order": {"agree": 3, "disagree": 0}, "mean_difference": 0.1, "mean_absolute_difference_as_percent_of_the_mean_size": 2.2, "mean_absolute_difference_in_changes_between_members_as_percent_of_their_mean_size": 11.3}, "r²SCAN-D4 against ωB97M-V": {"on_each_member's_sign": {"agree": 3, "disagree": 0}, "on_each_pair's_order": {"agree": 3, "disagree": 0}, "mean_difference": 0.43, "mean_absolute_difference_as_percent_of_the_mean_size": 9.6, "mean_absolute_difference_in_changes_between_members_as_percent_of_their_mean_size": 22.2}, "B2GP-PLYP-D3(BJ) against ωB97M-V": {"on_each_member's_sign": {"agree": 3, "disagree": 0}, "on_each_pair's_order": {"agree": 3, "disagree": 0}, "mean_difference": 0.55, "mean_absolute_difference_as_percent_of_the_mean_size": 12.3, "mean_absolute_difference_in_changes_between_members_as_percent_of_their_mean_size": 12.4}}}, {"quantity": "the threshold at 0 K of dissociative ionisation, in eV", "methods_and_checks": ["A threshold is the least energy that an electron has to bring for the parts at rest, with no barrier or resonance calculated, and a negative one means that the step gives out energy. Single points in PySCF, in a triple-zeta basis with diffuse functions (quadruple zeta for CCSD(T)), on ωB97X-D3(BJ) structures, with a shared spin–orbit shift and, unless the value is vertical, zero-point energy. A member may never have been made. Each ion has the lowest form that any start reached. Other isomers weren't searched for, and may lie lower. The check that follows covers only the members that are marked as within it. On 16 measured thresholds of dissociative ionisation (of halomethanes, three hydrides and three carbonyls), ωB97M-V is off by a mean of 0.25 eV (2.1%), which passes the limit of 3% that was set beforehand, as do its trends."], "members": [{"member": "e⁻ + MoO2 → MoO⁺ + O + 2 e⁻", "note": "The methods disagree on the spin of MoO⁺: the doublet is lower in ωB97M-V, by up to 0.10 eV. The relaxed MoO⁺ is taken as the quartet in every method. CCSD(T) is unsure, since its triples move it by 0.70 eV for this value.", "ωB97M-V": 13.79, "PBE0-D3(BJ)": 13.79, "r²SCAN-D4": 14.23, "B2GP-PLYP-D3(BJ)": 14.04, "CCSD(T)": 13.89}, {"member": "e⁻ + MoO2(Me-amd) → MoO(Me-amd)⁺ + O + 2 e⁻", "ωB97M-V": 12.97, "PBE0-D3(BJ)": 13.08, "r²SCAN-D4": 13.52, "B2GP-PLYP-D3(BJ)": 13.26}, {"member": "e⁻ + MoO2(Me-amd)2 → MoO(Me-amd)2⁺ + O + 2 e⁻", "ωB97M-V": 10.55, "PBE0-D3(BJ)": 10.43, "r²SCAN-D4": 10.93, "B2GP-PLYP-D3(BJ)": 10.92}], "agreement": {"margin": 0.05, "all methods": {"on_each_member's_sign": {"agree": 3, "disagree": 0}, "on_each_pair's_order": {"agree": 3, "disagree": 0}}, "PBE0-D3(BJ) against ωB97M-V": {"on_each_member's_sign": {"agree": 3, "disagree": 0}, "on_each_pair's_order": {"agree": 3, "disagree": 0}, "mean_difference": -0.00333, "mean_absolute_difference_as_percent_of_the_mean_size": 0.6, "mean_absolute_difference_in_changes_between_members_as_percent_of_their_mean_size": 7.1}, "r²SCAN-D4 against ωB97M-V": {"on_each_member's_sign": {"agree": 3, "disagree": 0}, "on_each_pair's_order": {"agree": 3, "disagree": 0}, "mean_difference": 0.457, "mean_absolute_difference_as_percent_of_the_mean_size": 3.7, "mean_absolute_difference_in_changes_between_members_as_percent_of_their_mean_size": 5.2}, "B2GP-PLYP-D3(BJ) against ωB97M-V": {"on_each_member's_sign": {"agree": 3, "disagree": 0}, "on_each_pair's_order": {"agree": 3, "disagree": 0}, "mean_difference": 0.303, "mean_absolute_difference_as_percent_of_the_mean_size": 2.4, "mean_absolute_difference_in_changes_between_members_as_percent_of_their_mean_size": 3.7}}}, {"quantity": "the threshold at 0 K of dissociative attachment, with the electron on what remains, in eV", "methods_and_checks": ["A threshold is the least energy that an electron has to bring for the parts at rest, with no barrier or resonance calculated, and a negative one means that the step gives out energy. Single points in PySCF, in a triple-zeta basis with diffuse functions (quadruple zeta for CCSD(T)), on ωB97X-D3(BJ) structures, with a shared spin–orbit shift and, unless the value is vertical, zero-point energy. A member may never have been made. Each ion has the lowest form that any start reached. Other isomers weren't searched for, and may lie lower. Thresholds of attachment aren't checked against measurements."], "members": [{"member": "e⁻ + MoO2 → MoO⁻ + O", "note": "The methods disagree on the spin of MoO⁻: the sextet is lower in PBE0-D3(BJ) and r²SCAN-D4, by up to 0.23 eV. The relaxed MoO⁻ is taken as the quartet in every method.", "ωB97M-V": 5.07, "PBE0-D3(BJ)": 5.24, "r²SCAN-D4": 5.67, "B2GP-PLYP-D3(BJ)": 5.59, "CCSD(T)": 5.24}, {"member": "e⁻ + MoO2(Me-amd) → MoO(Me-amd)⁻ + O", "note": "The methods disagree on the spin of MoO(Me-amd)⁻: the singlet is lower in r²SCAN-D4 and B2GP-PLYP-D3(BJ), by up to 0.22 eV. The relaxed MoO(Me-amd)⁻ is taken as the triplet in every method. In the reference determinant of B2GP-PLYP-D3(BJ), MoO(Me-amd)⁻ is a mixture of spins (⟨S²⟩ is 2.71, against 2.00 for a pure triplet), which makes B2GP-PLYP-D3(BJ) less sure.", "ωB97M-V": 6.41, "PBE0-D3(BJ)": 6.46, "r²SCAN-D4": 6.81, "B2GP-PLYP-D3(BJ)": 6.93}, {"member": "e⁻ + MoO2(Me-amd)2 → MoO(Me-amd)2⁻ + O", "ωB97M-V": 5.46, "PBE0-D3(BJ)": 5.42, "r²SCAN-D4": 5.86, "B2GP-PLYP-D3(BJ)": 6.03}], "agreement": {"margin": 0.05, "all methods": {"on_each_member's_sign": {"agree": 3, "disagree": 0}, "on_each_pair's_order": {"agree": 3, "disagree": 0}}, "PBE0-D3(BJ) against ωB97M-V": {"on_each_member's_sign": {"agree": 3, "disagree": 0}, "on_each_pair's_order": {"agree": 3, "disagree": 0}, "mean_difference": 0.06, "mean_absolute_difference_as_percent_of_the_mean_size": 1.5, "mean_absolute_difference_in_changes_between_members_as_percent_of_their_mean_size": 15.7}, "r²SCAN-D4 against ωB97M-V": {"on_each_member's_sign": {"agree": 3, "disagree": 0}, "on_each_pair's_order": {"agree": 3, "disagree": 0}, "mean_difference": 0.467, "mean_absolute_difference_as_percent_of_the_mean_size": 8.3, "mean_absolute_difference_in_changes_between_members_as_percent_of_their_mean_size": 14.9}, "B2GP-PLYP-D3(BJ) against ωB97M-V": {"on_each_member's_sign": {"agree": 3, "disagree": 0}, "on_each_pair's_order": {"agree": 3, "disagree": 0}, "mean_difference": 0.537, "mean_absolute_difference_as_percent_of_the_mean_size": 9.5, "mean_absolute_difference_in_changes_between_members_as_percent_of_their_mean_size": 3.7}}}]}